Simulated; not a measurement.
{"formula": "SrAgP", "space_group": "P6_3/mmc", "property": "spin–orbit splittings at the band edges", "method": {"name": "r²SCAN with spin–orbit coupling", "program": "dft", "known_error": "In our tests on 11 semiconductors with no atom heavier than tellurium, r²SCAN's split-off energies were typically 5% under the measured ones (in Carrier and Wei, arXiv:cond-mat/0403409), while its gaps are usually too narrow, and its spin splittings have had only one test against measurement (Sakano et al., arXiv:1205.3005)."}, "notes": ["The bands, and so the gap, were made self-consistent with spin–orbit coupling, with no atom moved.", "The crystal has an inversion, which with time reversal keeps every level twofold, so no band's spins are split."], "values": {"r²SCAN_gap_without_the_coupling_eV": 0.59, "r²SCAN_gap_with_the_coupling_eV": 0.58, "valence_top_at": "Γ", "conduction_bottom_at": "Γ", "valence_spin_splitting_meV": 0, "valence_spin_splitting_coefficient_α_eV_Å": 0, "conduction_spin_splitting_meV": 0, "conduction_spin_splitting_coefficient_α_eV_Å": 0}, "structure": {"cell": {"a": 4.407, "c": 8.318}, "sites": [["Sr", "2a", 0, 0, 0], ["Ag", "2c", "1/3", "2/3", 0.25], ["P", "2d", "1/3", "2/3", 0.75]], "relaxed_in": "r²SCAN", "starting_structure": "a measured one from the Crystallography Open Database"}, "ground_state": {"method": "r²SCAN", "program": "dft", "energy_above_hull_meV_per_atom": 0, "magnetic_order": "none"}, "notes_on_the_results": {"notes": ["Without the coupling, neither edge is a threefold level that lies clear of the other bands, so no split-off energy is given.", "The remaining notes are on the crystal's structure and ground state.", "At its size, the gap in r²SCAN is typically 20 to 40% too narrow, by our tests, and can be under half the real one."]}, "run_times": {"this_property": ["r²SCAN+SOC single point with band energies (6 atoms, 144 k-points, with a search for the band edges): 20 s on 16 vCPUs (AMD EPYC)."]}}